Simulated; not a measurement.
{"formula": "RhPTe", "space_group": "P2_13", "property": "effective masses", "method": {"name": "r²SCAN without spin–orbit coupling or phonons, as the bare bands' conductivity masses, averaged over each edge's carriers at 300 K", "program": "The DFT code and BoltzTraP2 26.3.1", "known_error": "We have no test on the edges of a gap that may lie between d levels, whose masses depend strongly on the functional."}, "notes": ["The distance to the next band is the least at one k-point, among the states within 0.1 eV of the edge.", "Spin–orbit coupling on its heavy atoms can change the masses markedly.", "Coordinates of k are in the reciprocal axes of the conventional cell."], "caution": "The crystal's structure or ground state is in some doubt; see the notes after the results.", "values": {"electron_mass_mₑ": 1.6, "electron_density_of_states_mass_mₑ": 5.7, "effective_density_of_conduction_states_at_300_K_per_cm3": 3.4e+20, "conduction_bottom_at": "near k = (0.14, 0.11, 0.01)", "distance_to_the_next_conduction_band_eV": 0.0, "hole_mass_mₑ": 0.33, "hole_density_of_states_mass_mₑ": 1.7, "effective_density_of_valence_states_at_300_K_per_cm3": 5.8e+19, "valence_top_at": "near k = (0.37, 0.37, 0)", "distance_to_the_next_valence_band_eV": 0.35}, "structure": {"cell": {"a": 6.065}, "sites": [["Rh", "4a", 0.0192, 0.0192, 0.0192], ["P", "4a", 0.6185, 0.6185, 0.6185], ["Te", "4a", 0.3796, 0.3796, 0.3796]], "relaxed_in": "r²SCAN", "starting_structure": "a calculated one from the Alexandria database"}, "ground_state": {"method": "r²SCAN", "program": "dft", "energy_above_hull_meV_per_atom": 27, "magnetic_order": "none"}, "notes_on_the_results": {"notes": ["The remaining notes are on the crystal's structure and ground state.", "The crystal lies 27 meV per atom above another structure of this formula, one from Alexandria in space group Pbca.", "Without spin–orbit coupling, a narrow gap in r²SCAN of a compound of Sb, Te, Hg or Tl can be too wide as well as too narrow."]}, "run_times": {"this_property": ["r²SCAN single point with band energies, 2 runs (12 atoms, 5×5×5 k-mesh): 9 s (bands at 2 k-points) and 14 s (bands at 22 k-points) on 4 vCPUs (AMD EPYC).", "r²SCAN single point with band energies, 5 runs (12 atoms, 5×5×5 k-mesh): from 15 s (bands at 139 k-points) to 25 s (bands at 245 k-points) on 16 vCPUs (AMD EPYC), summing to 1.8 min.", "BoltzTraP2, band interpolation and Boltzmann transport (12 atoms, 8 bands, 610 irreducible k-points): 14 s on 4 vCPUs (Intel Xeon).", "Together these used 30 vCPU-minutes."]}}